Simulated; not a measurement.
{"title": "A matched pair for the selective deposition of HfO₂: Hf(NMe₂)₄, with MeSO₃H as the inhibitor, on Ru(0001) and on HfO₂", "precursor": "Hf(NMe₂)₄ [tetrakis(dimethylamido)hafnium]", "inhibitor": "MeSO₃H [methanesulfonic acid]", "co-reactant": "H₂O [water]", "series": ["Selective deposition: Hf(NMe₂)₄ [tetrakis(dimethylamido)hafnium], after each inhibitor, on two surfaces. The first is bare Ru(0001), and the second is amorphous HfO₂ with 6.7 OH per nm²"], "method": "Plane-wave PAW DFT, on periodic slabs. Learned potentials quenched any glass and proposed the poses and paths, and r²SCAN+rVV10 refined the lowest, so it gives the structures, bond lengths and charges. The other functionals' energies are single points on those structures, with hybrids only where the slab has a gap. A lower pose or path may exist, and only a few sorts of first reaction were searched. On a layer those were up to three sorts at what is left of the surface, and one attack on the inhibitor.", "known_errors": "Such calculations failed our test of whether they predict a measured selectivity. A kinetic rule, which we fixed beforehand, turned their energies into a call of growth on one surface, on the other, or with no selectivity. It was right for 22 of 50 published cases (44%), where always saying “no selectivity” is right for 25. Of the 25 selective cases it got 6 and had 3 backwards, and it called 9 of the other 25 selective. Where all the functionals agreed it was right for 19 of 38. On 24 further cases it got 11, as does that same guess. This tests the slabs, the energies and that rule together, and says nothing of any one energy's accuracy. The simpler comparisons of rates that are given here weren't tested themselves, and neither they nor the methods' agreement should be read as a forecast of whether or where a film grows. Each surface is one small, ideal patch, which is taken to stay as it is. A rate is that of the most reactive site that was found, however scarce, so a face with few such sites can seem as reactive as one with many. Steps, grain boundaries, dirt, later reactions, the precursor's decomposition in the gas and the growth of nuclei are left out, so a ratio of first steps' rates isn't a film's selectivity. This method's transition states missed our check against measurements: r²SCAN+rVV10 put 18 of 19, mostly of small molecules on silicon and metals, lower against the gas than experiments do, and was off by 0.38 eV on average (76% of their mean size, or 3.7 decades in a rate at 250 °C), and rev-vdW-DF2 by 0.30 eV (59%). A second check judged r²SCAN+rVV10's mean errors by pass marks that we fixed beforehand. Its measurements are mostly of small molecules, and its desorptions mostly of weakly bound ones, near 200 K. The 55 free-energy barriers to desorption from metals were 22% off, mostly too high, which passes, but is no better than guessing one value for all (rev-vdW-DF2 was 30% off, mostly too low, and misses). Without Au and Ag r²SCAN+rVV10's error is 32%, which would miss. The 31 on bare oxides and graphite were 18% off, which passes (rev-vdW-DF2 was 29% off, and misses). The 20 prefactors of desorption were 1.5 decades off, mostly too high, which only just passes, but is no better than guessing one value for all. The 16 free-energy barriers to a first reaction on metals were 26% off, mostly too low, which misses (rev-vdW-DF2 was 26% off, mostly too low, and misses). The 14 free-energy barriers to a layer's decomposition on metals were 51% off, mostly too high, which misses, and is no better than guessing one value for all (rev-vdW-DF2 was 50% off, and misses). The worst was four times too high, in a perfect layer that left its fragments no free site, and 3 more layers gave no value. The 10 chances that a precursor reacts at a collision were 4.2 decades off, too high in 8, which misses, and is no better than guessing one value for all (rev-vdW-DF2 was 4.0 decades off, too high in 8, and misses). About half of those references are our estimates from the dose that saturates a face, whereas the calculation is for its best site. The 12 chances that H₂ or CH₄ reacts at a collision with a metal were 1.6 decades off, too high in 12, which passes (rev-vdW-DF2 was 1.0 decades off, too high in 10, and passes). The 43 full layers' densities were 27% off, which misses. On metals the outcome was right for 42 of 43 molecules that react on heating, and 18 of 27 that leave whole, which misses. Another 5 of its slowest cases hadn't ended. No rate was checked for a precursor of Mo, Ru or Hf, on a native oxide, or for any precursor on a layer.", "definitions": "Energies are electronic ones, in eV, with no zero-point term. A binding energy, a top and a reaction energy count from the surface and the molecule apart, and are negative where they lie lower. A reaction's top is its highest saddle, or what stands in for one, and its products may lie higher still. Its barrier is that top above the whole molecule's bound state, as it's given. No barrier was searched between that state and the gas or a path's start, so the desorption barrier is taken as the binding's size. A reaction's values are those of the site where its path was followed, and its product may lie lower at another. A table of the fastest reaction's rates takes each method's own fastest at each temperature. But on a layer each reaction's way in from the gas was followed too, and gives the top where it's the harder step. A layer's loss counts from the intact layer, with any co-reactant apart. It's that of one of the better-held molecules, so a weaker one may go sooner, and the last ones later. A method that has no value for it is given r²SCAN+rVV10's in the fates. Those and the uptakes are a freshly dosed layer's, before any co-reactant. A star marks what is bound to the surface, and ·H a molecule or ligand that has taken up a hydrogen.", "rates": {"about": "Rates are by transition-state theory, from each named method's energies on r²SCAN+rVV10's structures, with a value for each temperature. The spread is the range of the methods' logarithms. rev-vdW-DF2 and optB88-vdW are close kin, so their agreement shows little. Gases are ideal, with their translation, rigid rotation, symmetry number and spin. Calculated vibrations are r²SCAN+rVV10's harmonic ones, of the whole molecule and of the surface's light atoms that it engages. A small imaginary one counts as real, and any under 50 cm⁻¹ is raised to that. Estimated vibrations come from a rule of ours, which turns a gas's rigid motions into soft vibrations and is fitted to calculated ones, so their prefactors are only typical ones. On 919 calculated states, most of them outside that fit, it misses the free energy's thermal part by 12% on average (about 13-fold in a rate at 280 °C), and by far more with bulky ligands, so it's shifted to match a like calculated state where there is one. For a bulky precursor that is bonded or reacting on an insulator's layer, that shift instead comes from fits of ours to how tightly its structure is held, made on about 4,000 calculated states. With each face left out in turn, they miss those states' thermal part by 5% on average (about threefold in a rate at 250 °C). They're less sure in the most crowded states, and at a top that is no saddle. On a conductor's layer the same fits are used, and are less sure, since they were made on insulators. They're corrected there by half of their mean miss on the clean face, for that precursor or else for others. Every site is taken to cover 0.2 nm², to match the calculated one, to ignore its neighbours and to trap each molecule that strikes it while it's empty. Desorption follows from that by detailed balance. “At once” marks a constant over kT/h, about 10¹³ s⁻¹, where this theory fails and no spread is given. A reaction's rate is how fast an unreacted site is converted for good, if that were its only reaction. A product can fall back until its by-product leaves, or until a further step uses it up, which is assumed to take a second. Only the time that a site spends unreacted is counted, so a rate can exceed that step's. A reaction with no barrier, whose product lies below the bound molecule, is taken straight from the gas, with no wait as that molecule, so its rate is an upper limit. A layer's group that leaves as a molecule counts as lost only once it's in the gas. An H atom that splits off an arriving molecule on a metal is assumed not to return. The rate includes the wait for a molecule, so it can't exceed the collisions, and methods that all reach that limit may still differ on the barrier. Tunnelling, other conformers and a weakly bound molecule's free gliding are left out, so the spread isn't the whole error. These are single steps on an ideal face, and not rates of growth.", "celsius": [150, 250, 350], "pressures_Pa": {"precursor": 10, "inhibitor": 100, "co-reactant": 100}}, "surfaces": {"Ru(0001)": {"is": "bare Ru(0001)", "work_function_eV": {"r²SCAN+rVV10": 5.15}}, "HfO₂": {"is": "amorphous HfO₂ with 6.7 OH per nm²", "note": "This is one patch of 1.2 nm² of one glass, whose sites differ from each other and from other patches'.", "slab's_band_edges_from_the_vacuum_eV": {"r²SCAN+rVV10": {"highest_filled": -5.69, "lowest_empty": -1.4}, "HSE06-D3(BJ)": {"highest_filled": -6.39, "lowest_empty": -1.07}}}}, "precursor_on_the_clean_surfaces": {"Ru(0001)": {"doubts": ["Some of these results are doubtful; see the notes after them."], "whole_molecule": {"held_by": "3 bonds between its Hf and the face's Ru and 3 bonds between its N and the face's Ru", "shortest_distances_Å": {"its Hf to the face's Ru": 2.85, "its N to the face's Ru": 2.22}, "its_most_stretched_bond": "Hf–N, by 5%", "bader_charge_of_the_bound_molecule_e": 0.01, "binding_energy_eV": {"r²SCAN+rVV10": -4.0, "rev-vdW-DF2": -3.24, "optB88-vdW": -3.21, "spread": "0.79 eV (20%)"}, "vibrations": "calculated", "desorption": {"log10_rate_constant_per_second": {"r²SCAN+rVV10": [-23.9, -14.8, -8.6], "rev-vdW-DF2": [-14.8, -7.4, -2.5], "optB88-vdW": [-14.5, -7.2, -2.3], "spread": [9.4, 7.6, 6.3]}}}, "fastest_reaction_by_r²SCAN+rVV10_at_250_C": {"equation": "Hf(NMe₂)₄ → C₈H₂₃HfN₄* + H*, by C–H scission", "doubts": ["Some of these results are doubtful; see the notes after them."], "sort": "scission of one of its C–H bonds", "lengths_at_its_top_Å": {"C–H, parting": 1.52}, "bader_charge_of_the_gas's_atoms_at_its_end_e": -0.48, "reaction_energy_eV": {"r²SCAN+rVV10": -4.51, "rev-vdW-DF2": -3.7, "optB88-vdW": -3.55, "spread": "0.96 eV (21%)"}, "vibrations": "calculated", "notes_on_the_results": {"doubts": ["On its path the molecule comes near its periodic image, so the values include that contact."]}}, "other_reactions": [{"equation": "Hf(NMe₂)₄ → Hf(NMe₂)₃* + NMe₂*", "doubts": ["Some of these results are doubtful; see the notes after them."], "r²SCAN+rVV10": {"reaction_energy_eV": -3.94}, "notes_on_the_results": {"doubts": ["At 250 °C its product mostly falls back.", "On its path the molecule comes near its periodic image, so the values include that contact."]}}], "notes_on_the_results": {"doubts": ["The bound molecule comes within 2.8 Å of its periodic image, so its energy includes that contact."]}}, "HfO₂": {"doubts": ["Some of these results are doubtful; see the notes after them."], "whole_molecule": {"held_by": "1 bond between its Hf and the face's O, 1 bond between its N and the face's Hf and 1 hydrogen bond between its N and the face's H", "shortest_distances_Å": {"its Hf to the face's O": 2.13, "its N to the face's Hf": 2.33, "its N to the face's H": 1.88}, "its_most_stretched_bond": "Hf–N, by 11%", "bader_charge_of_the_bound_molecule_e": 0.07, "binding_energy_eV": {"r²SCAN+rVV10": -2.19, "rev-vdW-DF2": -1.83, "optB88-vdW": -2.14, "HSE06-D3(BJ)": -2.18, "ωB97M-V": -2.24, "spread": "0.41 eV (19%)"}, "vibrations": "calculated", "desorption": {"log10_rate_constant_per_second": {"r²SCAN+rVV10": [-2.5, 2.2, 5.5], "rev-vdW-DF2": [1.7, 5.7, 8.3], "optB88-vdW": [-1.9, 2.7, 5.9], "HSE06-D3(BJ)": [-2.4, 2.3, 5.5], "ωB97M-V": [-3.2, 1.7, 5.0], "spread": [4.9, 4.0, 3.3]}}}, "fastest_reaction_by_r²SCAN+rVV10_at_250_C": {"equation": "O–H* + Hf(NMe₂)₄ → O–Hf(NMe₂)₃* + HNMe₂", "doubts": ["Some of these results are doubtful; see the notes after them."], "sort": "exchange of its NMe₂ with the face's O–H", "lengths_at_its_top_Å": {"O–H, parting": 1.1, "H–N, forming": 1.5, "Hf–O, forming": 2.56}, "desorption_barrier_of_the_by_product_eV": {"r²SCAN+rVV10": 1.08, "rev-vdW-DF2": 0.94, "optB88-vdW": 1.08, "ωB97M-V": 1.17}, "vibrations": "calculated and estimated", "notes_on_the_results": {"doubts": ["Another proposed path, which might be lower, came to nothing in DFT."]}}, "other_reactions": [{"equation": "Hf(NMe₂)₄ → HfC₈H₂₄N₄(H)*, with what it took from the face in brackets", "no_result": "DFT followed it, but its top, its product or its rate was unsound, so its values are left out. As calculated it wasn't clearly faster than those that are given, though it might be."}, {"equation": "Hf(NMe₂)₄ → Hf(NMe₂)₃* + NMe₂*", "no_result": "DFT followed it, but its top, its product or its rate was unsound, so its values are left out. As calculated it wasn't clearly faster than those that are given, though it might be."}], "notes_on_the_results": {"doubts": ["The face has rearranged under the bound molecule, in that 1 of its Hf–O bonds parted. The binding includes that, and no barrier to it was searched for."]}}}, "inhibitor_on_the_clean_surfaces": {"Ru(0001)": {"doubts": ["Some of these results are doubtful; see the notes after them."], "whole_molecule": {"held_by": "2 bonds between its O and the face's Ru", "shortest_distances_Å": {"its O to the face's Ru": 2.29}, "its_most_stretched_bond": "O–H, by 6%", "bader_charge_of_the_bound_molecule_e": -0.06, "binding_energy_eV": {"r²SCAN+rVV10": -1.14, "rev-vdW-DF2": -0.86, "optB88-vdW": -0.89, "spread": "0.28 eV (25%)"}, "vibrations": "calculated", "desorption": {"log10_prefactor_per_second_at_250_C": 17.2, "log10_rate_constant_per_second": {"r²SCAN+rVV10": [4.0, 6.5, 8.2], "rev-vdW-DF2": [7.4, 9.3, 10.5], "optB88-vdW": [6.9, 8.9, 10.2], "spread": [3.4, 2.8, 2.3]}}}, "fastest_reaction_by_r²SCAN+rVV10_at_250_C": {"equation": "MeSO₃H → O₃SMe* + H*, by O–H scission", "sort": "scission of its O–H bond", "lengths_at_its_top_Å": {"O–H, parting": 1.18}, "bader_charge_of_the_gas's_atoms_at_its_end_e": -0.93, "reaction_energy_eV": {"r²SCAN+rVV10": -2.86, "rev-vdW-DF2": -2.37, "optB88-vdW": -2.39, "spread": "0.49 eV (17%)"}, "vibrations": "calculated"}, "other_reactions": [{"equation": "MeSO₃H → CH₃O₃S* + H*, by C–H scission", "doubts": ["Some of these results are doubtful; see the notes after them."], "r²SCAN+rVV10": {"reaction_energy_eV": -1.9}, "notes_on_the_results": {"doubts": ["Its reaction energy is that of a lower form of the product, to which no way was calculated."]}}, {"equation": "MeSO₃H → CH₃SO₂* + HO*", "no_result": "DFT followed it, but its top, its product or its rate was unsound, so its values are left out. As calculated it wasn't clearly faster than those that are given, though it might be."}], "notes_on_the_results": {"doubts": ["The search for poses also met a reacted state (MeSO₃H → CH₃SO₂* + HO*) at about -3.3 eV in r²SCAN+rVV10, below the bound molecule and every product on the surface that is given. No path to it is given, so the molecule may be held more firmly than these values and rates suggest."]}}, "HfO₂": {"whole_molecule": {"held_by": "1 hydrogen bond between its H and the face's O and 1 hydrogen bond between its O and the face's H", "shortest_distances_Å": {"its H to the face's O": 1.44, "its O to the face's H": 2.26}, "its_most_stretched_bond": "O–H, by 9%", "bader_charge_of_the_bound_molecule_e": -0.08, "binding_energy_eV": {"r²SCAN+rVV10": -1.21, "rev-vdW-DF2": -1.04, "optB88-vdW": -1.2, "HSE06-D3(BJ)": -1.32, "ωB97M-V": -1.21, "spread": "0.28 eV (23%)"}, "vibrations": "calculated", "desorption": {"log10_prefactor_per_second_at_250_C": 17.8, "log10_rate_constant_per_second": {"r²SCAN+rVV10": [4.2, 6.8, 8.6], "rev-vdW-DF2": [6.1, 8.4, 9.9], "optB88-vdW": [4.2, 6.8, 8.6], "HSE06-D3(BJ)": [2.9, 5.8], "ωB97M-V": [4.1, 6.7, 8.5]}}}, "fastest_reaction_by_r²SCAN+rVV10_at_250_C": {"equation": "OH* + MeSO₃H → O₃SMe* + H₂O (one of its paths)", "doubts": ["Some of these results are doubtful; see the notes after them."], "sort": "condensation of its O–H with the face's O–H group", "lengths_at_its_top_Å": {"O–H, parting": 1.55, "H–O, forming": 1.02, "Hf–O, forming": 3.07}, "reaction_energy_with_the_by_product_in_the_gas_eV": {"r²SCAN+rVV10": -1.02, "rev-vdW-DF2": -0.94, "optB88-vdW": -0.99, "HSE06-D3(BJ)": -1.17, "ωB97M-V": -1.06, "spread": "0.23 eV (23%)"}, "the_same_with_the_product_settled_to_a_lower_form_which_the_rates_do_not_use_eV": {"r²SCAN+rVV10": -1.36, "rev-vdW-DF2": -1.17, "optB88-vdW": -1.28, "HSE06-D3(BJ)": -1.43, "ωB97M-V": -1.43, "spread": "0.26 eV (19%)"}, "desorption_barrier_of_the_by_product_eV": {"r²SCAN+rVV10": 1.07, "rev-vdW-DF2": 0.94, "optB88-vdW": 0.98, "HSE06-D3(BJ)": 0.89, "ωB97M-V": 1.01, "spread": "0.18 eV (17%)"}, "vibrations": "calculated and estimated", "log10_prefactor_per_second_at_250_C": 12.7, "notes_on_the_results": {"doubts": ["Another proposed path, which might be lower, came to nothing in DFT."]}}, "other_reactions": [{"equation": "MeSO₃H → O₃SMe* + H*, by O–H scission", "r²SCAN+rVV10": {"reaction_energy_eV": -2.15}, "notes_on_the_results": {"doubts": ["No barrier was found."]}}, {"equation": "OH* + MeSO₃H → O₃SMe* + H₂O (one of its paths)", "r²SCAN+rVV10": {"reaction_energy_with_the_by_product_in_the_gas_eV": -0.12, "the_same_with_the_product_settled_to_a_lower_form_which_the_rates_do_not_use_eV": -1.05}, "notes_on_the_results": {"doubts": ["No barrier was found."]}}]}}, "inhibitor_layers": {"Ru(0001)": {"form": "a layer of CH₃SO₃ from MeSO₃H, held by O–Ru bonds (MeSO₃H → CH₃SO₃* + ½ H₂)", "molecules_in_the_cell": 9, "molecules_per_nm2": 5.7, "height_Å": 4.8, "bonds_to_the_face": {"O–Ru": {"for_each_molecule": 2.8, "mean_Å": 2.18}}, "share_of_the_face_hidden_from_above": 0.99, "widest_opening_from_above_Å": 0.2, "widest_opening_with_one_missing_Å": 2.5, "energy_of_adding_the_first_eV": {"r²SCAN+rVV10": -2.24, "rev-vdW-DF2": -1.87, "optB88-vdW": -1.96, "spread": "0.37 eV (17%)"}, "loss_by_heat": {"doubts": ["An acid's layer on a metal may also decompose by C–H scission, which wasn't searched, and so may go far sooner than this.", "Some of these results are doubtful; see the notes after them."], "vibrations": "calculated and estimated", "log10_rate_of_crossing_its_top_per_molecule_per_second": {"r²SCAN+rVV10": [-2.6, 0.7, 3.0], "rev-vdW-DF2": [0.5, 3.2, 5.1], "optB88-vdW": [1.0, 3.7, 5.5], "spread": [3.6, 3.0, 2.5]}, "notes_on_the_results": {"doubts": ["By r²SCAN+rVV10 at 250 °C its product mostly falls back, so its rate of crossing is an upper limit on its decomposing by this path.", "In CH₃O₃S* → CH₃* + O₃S* nothing was followed to the gas. Its products lie where the path ended, which may be far above their lowest places. So the molecule may decompose nearly as fast as it crosses that top."]}}, "loss_by_H₂O": {"equation": "CH₃O₃S* + H₂O → MeSO₃H + OH*", "doubts": ["Some of these results are doubtful; see the notes after them."], "reaction_energy_with_the_by_product_in_the_gas_eV": {"r²SCAN+rVV10": 1.33, "rev-vdW-DF2": 1.32, "optB88-vdW": 1.34, "spread": "0.02 eV (2%)"}, "vibrations": "calculated", "log10_rate_per_molecule_per_second": {"r²SCAN+rVV10": [-21.2, -16.9, -13.9], "rev-vdW-DF2": [-25.8, -20.6, -17.0], "optB88-vdW": [-23.6, -18.8, -15.5], "spread": [4.6, 3.7, 3.1]}, "notes_on_the_results": {"doubts": ["The layer is crowded, in that its weakest molecule gains 1.0 eV less than a lone one in r²SCAN+rVV10. Any one molecule's loss can relieve that, so a fast loss may only thin the layer."]}}}, "HfO₂": {"form": "a layer of CH₃SO₃ from MeSO₃H, held by O–Hf bonds, in place of some of the face's OH (MeSO₃H + OH* → CH₃SO₃* + H₂O)", "molecules_in_the_cell": 5, "molecules_per_nm2": 4.2, "height_Å": 2.7, "bonds_to_the_face": {"O–Hf": {"for_each_molecule": 2.4, "mean_Å": 2.3}, "S–Hf": {"for_each_molecule": 0.2, "mean_Å": 3.12}}, "hydrogen_bonds": {"the face's O–H to its O": {"for_each_molecule": 0.2, "mean_Å": 1.81}}, "share_of_the_face_hidden_from_above": 0.82, "widest_opening_from_above_Å": 2.7, "widest_opening_with_one_missing_Å": 3.2, "face's_protons_left_in_the_cell": {"O–H": 3}, "energy_of_adding_the_first_eV": {"r²SCAN+rVV10": -1.36, "rev-vdW-DF2": -1.18, "optB88-vdW": -1.28, "HSE06-D3(BJ)": -1.43, "ωB97M-V": -1.42, "spread": "0.25 eV (18%)"}, "loss_by_heat": {"equation": "CH₃O₃S* + H* → MeSO₃H", "doubts": ["Some of these results are doubtful; see the notes after them."], "reaction_energy_with_the_by_product_in_the_gas_eV": {"r²SCAN+rVV10": 2.39, "rev-vdW-DF2": 2.01, "optB88-vdW": 2.21, "HSE06-D3(BJ)": 2.38, "ωB97M-V": 2.52, "spread": "0.51 eV (21%)"}, "vibrations": "calculated", "log10_rate_per_molecule_per_second": {"r²SCAN+rVV10": [-8.7, -3.5, 0.1], "rev-vdW-DF2": [-4.2, 0.2, 3.1], "optB88-vdW": [-6.6, -1.7, 1.5], "HSE06-D3(BJ)": [-8.6, -3.4, 0.1], "ωB97M-V": [-10.2, -4.7, -1.0], "spread": [6.0, 4.9, 4.1]}, "notes_on_the_results": {"doubts": ["Its saddle is that of one stage of the reaction, and wasn't joined to the reactants and the product, so a higher one may lie on the way.", "The layer is crowded, in that its weakest molecule gains 0.9 eV less than a lone one in r²SCAN+rVV10. Any one molecule's loss can relieve that, so a fast loss may only thin the layer."]}}, "loss_by_H₂O": {"equation": "CH₃O₃S* + H₂O → MeSO₃H + OH*", "doubts": ["Some of these results are doubtful; see the notes after them."], "reaction_energy_with_the_by_product_in_the_gas_eV": {"r²SCAN+rVV10": 0.98, "rev-vdW-DF2": 0.66, "optB88-vdW": 0.83, "HSE06-D3(BJ)": 0.96, "ωB97M-V": 1.19, "spread": "0.53 eV (54%)"}, "vibrations": "calculated", "log10_rate_per_molecule_per_second": {"r²SCAN+rVV10": [-17.5, -13.5, -11.0], "rev-vdW-DF2": [-17.8, -14.0, -11.4], "optB88-vdW": [-17.0, -13.3, -10.8], "HSE06-D3(BJ)": [-18.8, -14.8, -12.1], "ωB97M-V": [-18.7, -14.5, -11.8], "spread": [1.8, 1.5, 1.3]}, "notes_on_the_results": {"doubts": ["Its saddle is that of one stage of the reaction, and wasn't joined to the reactants and the product, so a higher one may lie on the way.", "The layer is crowded, in that its weakest molecule gains 0.9 eV less than a lone one in r²SCAN+rVV10. Any one molecule's loss can relieve that, so a fast loss may only thin the layer."]}}}}, "precursor_on_a_full_layer": {"Ru(0001)": {"note": "These take the layer as given, though r²SCAN+rVV10 doesn't show it to stay at 250 or 350 °C.", "whole_molecule": {"held_by": "no bond or hydrogen bond, going by distances", "shortest_distances_Å": {"its H to an inhibitor's H": 2.2}, "height_of_its_Hf_above_the_undisturbed_layer's_highest_heavy_atom_Å": 3.8, "bader_charge_of_the_bound_molecule_e": 0.01, "binding_energy_eV": {"r²SCAN+rVV10": -0.71, "rev-vdW-DF2": -0.58, "optB88-vdW": -0.86, "spread": "0.28 eV (39%)"}, "vibrations": "estimated", "desorption": {"log10_rate_constant_per_second": {"r²SCAN+rVV10": [12.0, "at once", "at once"], "rev-vdW-DF2": ["at once", "at once", "at once"], "optB88-vdW": [10.2, 11.9, 13.0]}}}, "fastest_reaction_by_r²SCAN+rVV10_at_250_C": {"equation": "Hf(NMe₂)₄ → C₈H₂₃HfN₄* + H*, by C–H scission", "doubts": ["Some of these results are doubtful; see the notes after them."], "sort": "scission of one of its C–H bonds", "lengths_at_its_top_Å": {"C–H, parting": 1.5}, "vibrations": "estimated", "log10_prefactor_per_second_at_250_C": 8.4, "notes_on_the_results": {"doubts": ["Its product has a HfC₁₀H₂₉N₄S₂O₆ with no bond to the face or the layer. Whether that would stay wasn't calculated.", "The search moved inhibitors by up to 5.0 Å across the face, and the energies include that. No barrier to those moves was calculated, so the layer may block more than this shows.", "Other bonds changed too, or an inhibitor was pushed up, and the energies include that."]}}}, "HfO₂": {"note": "These take the layer as given, though r²SCAN+rVV10 doesn't show it to stay at 350 °C.", "not_searched": ["The clean face's reaction Hf(NMe₂)₄ → Hf(NMe₂)₃* + NMe₂* wasn't searched here."], "whole_molecule": {"held_by": "bonding of its Hf to an inhibitor's O", "shortest_distances_Å": {"its Hf to an inhibitor's O": 2.39}, "height_of_its_Hf_above_the_undisturbed_layer's_highest_heavy_atom_Å": 2.4, "bader_charge_of_the_bound_molecule_e": 0.0, "binding_energy_eV": {"r²SCAN+rVV10": -0.93, "rev-vdW-DF2": -0.76, "optB88-vdW": -1.06, "HSE06-D3(BJ)": -0.94, "ωB97M-V": -1.05, "spread": "0.30 eV (32%)"}, "vibrations": "estimated", "desorption": {"log10_prefactor_per_second_at_250_C": 20.0, "log10_rate_constant_per_second": {"r²SCAN+rVV10": [10.1, 12.0, "at once"], "rev-vdW-DF2": [12.2, "at once", "at once"], "optB88-vdW": [8.6, 10.8, 12.2], "HSE06-D3(BJ)": [10.0, 12.0, "at once"], "ωB97M-V": [8.7, 10.9, 12.3], "spread": [3.6, null, null]}}}, "other_reactions": [{"equation": "Hf(NMe₂)₄ → HfC₈H₂₄N₄(H)*, with what it took from the face in brackets", "doubts": ["Some of these results are doubtful; see the notes after them."], "notes_on_the_results": {"doubts": ["At 250 °C its product mostly falls back.", "Its product has a HfC₈H₂₅N₄ with no bond to the face or the layer. Whether that would stay wasn't calculated.", "Other bonds changed too, or an inhibitor was pushed up, and the energies include that."]}}]}}, "precursor_on_a_layer_with_one_molecule_missing": {"Ru(0001)": {"note": "These take the layer as given, though r²SCAN+rVV10 doesn't show it to stay at 250 or 350 °C.", "doubts": ["Some of these results are doubtful; see the notes after them."], "whole_molecule": {"held_by": "bonding of its Hf to an inhibitor's O", "shortest_distances_Å": {"its Hf to an inhibitor's O": 2.31}, "height_of_its_Hf_above_the_undisturbed_layer's_highest_heavy_atom_Å": 2.0, "bader_charge_of_the_bound_molecule_e": 0.02, "binding_energy_eV": {"r²SCAN+rVV10": -1.37, "rev-vdW-DF2": -1.14, "optB88-vdW": -1.56, "spread": "0.42 eV (31%)"}, "vibrations": "estimated", "desorption": {"log10_prefactor_per_second_at_250_C": 21.5, "log10_rate_constant_per_second": {"r²SCAN+rVV10": [4.8, 8.0, 10.2], "rev-vdW-DF2": [7.6, 10.3, 12.1], "optB88-vdW": [2.6, 6.2, 8.6], "spread": [5.0, 4.1, 3.5]}}}, "fastest_reaction_by_r²SCAN+rVV10_at_250_C": {"equation": "Hf(NMe₂)₄ → C₈H₂₃HfN₄* + H*, by C–H scission", "doubts": ["Some of these results are doubtful; see the notes after them."], "sort": "scission of one of its C–H bonds", "lengths_at_its_top_Å": {"C–H, parting": 1.78}, "vibrations": "estimated", "log10_prefactor_per_second_at_250_C": 12.7, "notes_on_the_results": {"doubts": ["By r²SCAN+rVV10 at 250 °C its H could return within a second, so its rate holds only if that H is carried off.", "Its product is a neutral HfC₉H₂₆N₄SO₃ with no bond to the face or the layer, which could desorb. That wasn't calculated, so its rate isn't that of anything's staying, and leaves out any escape before that product falls back.", "The search moved inhibitors by up to 2.5 Å across the face, and the energies include that. No barrier to those moves was calculated, so the layer may block more than this shows."]}}, "other_reactions": [{"equation": "[CH₃O₃S]* + Hf(NMe₂)₄ → NMe₂* + [CH₃O₃S]Hf(NMe₂)₃*, where the inhibitor's group is in square brackets", "doubts": ["Some of these results are doubtful; see the notes after them."], "notes_on_the_results": {"doubts": ["Its product's acid group has another O that could also bond to the Hf. That chelate wasn't searched for, and may be lower."]}}], "notes_on_the_results": {"doubts": ["The search moved inhibitors by up to 2.6 Å across the face, and the energies include that. No barrier to those moves was calculated, so the layer may block more than this shows."]}}}, "comparison": {"about": "These are calculated steps on ideal slabs, and no forecast of whether or where a film grows, even where the methods agree. A rule that we built on such steps called 22 of 50 published cases of selective deposition rightly (44%), where always saying “no selectivity” gets 25. What follows comes from the same states as the rates above. The precursor's uptake is how often an empty site gains it for at least a second. Where the bound molecule stays that long, every collision is assumed to count, less any that a calculated saddle before that state turns back. Otherwise it's the collisions times the chance of its likeliest reaction that leaves its central atom there. It has a range where a product can fall back or carry that atom off, or where the whole molecule, if it ignored its neighbours, would fill most sites but leaves within a second, as the further step that uses that state up takes a second or no time. Where r²SCAN+rVV10 has a by-product leave within that second, its calculated exit is the further step, and gives no range. By our own criterion the inhibitor stays where a lone molecule takes the layer's form within 100 s at 100 Pa, and then can't return to the gas within a second. A form that loses an H to a metal, or an acidic one to a bare metallic nitride's N or a metal's adsorbed O (whose hop to the metal is assumed), stays instead unless it's over 0.2 eV uphill in free energy, with that H adsorbed or gone as H₂ at 0.1 Pa, and always where we lack the H's energy. The layer is then taken to be complete, unless heat removes one of its molecules, or takes one over the top of a scission on a metal (other than a β hydrogen's), within a second, which may only thin it, and the precursor then has no rate. Nor has it where a form that wouldn't last crosses such a top, or loses one of two fragments other than H, sooner than it returns to the gas. Otherwise, where no form stays the surface is taken to be clean, though a few molecules may still break there, and where only another form does, whose layer wasn't calculated, the precursor has no rate. A layer is full by our own cut-off on what a further molecule gains, and a missing molecule's site is as it was before the inhibitor came. Further bonds, cross-links and reactions of a molecule's leftover ligands are left out, and only a few sorts of loss were searched. A form that has given off a by-product is assumed not to return, though on a hydroxylated oxide it might, by taking a neighbouring OH's proton.", "the_inhibitor's_fate": {"Ru(0001)": {"note": "These leave out a possible way of decomposing, which wasn't searched.", "r²SCAN+rVV10": ["stays", "thins or decomposes", "thins or decomposes"], "rev-vdW-DF2": ["thins or decomposes", "thins or decomposes", "thins or decomposes"], "optB88-vdW": ["thins or decomposes", "thins or decomposes", "thins or decomposes"]}, "HfO₂": {"r²SCAN+rVV10": ["stays", "stays", "thins or decomposes"], "rev-vdW-DF2": ["stays", "thins or decomposes", "thins or decomposes"], "optB88-vdW": ["stays", "stays", "thins or decomposes"], "HSE06-D3(BJ)": ["stays", "stays", "thins or decomposes"], "ωB97M-V": ["stays", "stays", "stays"]}}, "log10_of_the_precursor's_uptake_on_Ru(0001)_over_that_on_HfO₂": {"without the inhibitor": {"r²SCAN+rVV10": [0.0, 0.0, 0.0], "rev-vdW-DF2": [0.0, 0.0, 0.2], "optB88-vdW": [0.0, 0.0, 0.0], "spread": [0.0, 0.0, 0.2]}}, "at_250_C": {"without the inhibitor": "By r²SCAN+rVV10, on Ru(0001) the precursor binds by 4.0 eV and stays, and is assumed to be taken up at every collision, which is an upper limit, as any barrier on its way in is left out. On HfO₂ the precursor is taken up by reacting (O–H* + Hf(NMe₂)₄ → O–Hf(NMe₂)₃* + HNMe₂), at about 10^4 s⁻¹. Its calculated uptake is within tenfold on the two by all 3 methods. It's over 1 s⁻¹ on both by all 3 methods."}}, "run_times": {"about": "Measured hours of all the calculations that this pair draws on, most of which other records share. A card is a GPU.", "programs": ["dft", "dft", "PET-MAD-S 1.6.0", "dft-python", "simple-dftd3 1.7"], "r²SCAN+rVV10": {"core_hours": 2377.45}, "rev-vdW-DF2": {"core_hours": 338.04}, "optB88-vdW": {"core_hours": 346.63}, "HSE06-D3(BJ)": {"core_hours": 51.15, "card_hours": 0.27}, "ωB97M-V": {"core_hours": 259.6, "card_hours": 0.47}, "searches, and other runs": {"core_hours": 1137.09, "card_hours": 0.41}}}